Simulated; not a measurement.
{"formula": "Ca2Ni4ZnAs3", "space_group": "P-4m2", "property": "electric field gradients and quadrupole couplings", "method": {"name": "r²SCAN", "program": "dft", "known_error": "In our tests on 74 crystals, 83 quadrupole couplings of various elements lay typically 10% from the measured ones, and within 25% four times in five, though small ones can be far off."}, "caution": "Some of these results are doubtful; see the notes after them.", "structure": {"cell": {"a": 4.056, "c": 9.653}, "sites": [["Ca", "2g", 0, 0.5, 0.2467], ["Ni", "1a", 0, 0, 0], ["Ni", "1b", 0.5, 0.5, 0], ["Ni", "2g", 0, 0.5, 0.628], ["Zn", "1c", 0.5, 0.5, 0.5], ["As", "1d", 0, 0, 0.5], ["As", "2g", 0, 0.5, 0.8682]], "relaxed_in": "r²SCAN", "starting_structure": "a calculated one from the Alexandria database"}, "values": {"sites": null}, "ground_state": {"method": "r²SCAN", "program": "dft", "energy_above_hull_meV_per_atom": 30, "magnetic_order": "none"}, "notes_on_the_results": {"notes": ["The gradients are for atoms at rest. Vzz is the tensor's principal value of largest size, in 10²¹ V/m², and η its asymmetry. C_Q is the size of eQVzz/h, for ⁷⁵As, which has spin 3/2 and Q = +311 mb (Stone, IAEA, INDC(NDS)-0833, 2021). A site's number counts its element's sites in the structure's order. None is given as a value, since a gradient at As didn't settle.", "At As1, Vzz = −5.38 along c and η = 0, so ⁷⁵As has C_Q = 40.4 MHz and its NQR line at 20.2 MHz.", "The gradient at As2 didn't settle, since its Vzz of about −0.11 changes by 0.05 on a coarser mesh of k-points.", "By Löwdin's projections, As1's p orbital along the axis of Vzz holds 1.37 electrons, and the two across it 1.37 each on average. These counts move charge from anions to cations, so they compare only between sites with like neighbours, and to about 0.03 electron. In our tests an imbalance of under 0.2 electron followed the gradient poorly.", "Vzz at other sites: Ca +0.65 (with η = 0.98, so of unsure sign), Ni1 +0.92, Ni2 +1.10, Ni3 +3.67, Zn +0.23.", "At another element's site that isn't called unsure, a coarser mesh of k-points may change the gradient by up to a quarter, or by 0.04 × 10²¹ V/m² where it is small."]}, "run_times": {"this_property": ["r²SCAN single point with electric field gradients (10 atoms, 2,352 k-points): 45 s on 16 vCPUs (AMD EPYC).", "r²SCAN single point with electric field gradients (10 atoms, 1,152 k-points): 97 s on 4 vCPUs (AMD EPYC).", "r²SCAN single point (10 atoms, 576 k-points): 63 s on 4 vCPUs (AMD EPYC).", "Together these used 23 vCPU-minutes."]}}